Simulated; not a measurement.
{"formula": "ScRu2Ge2", "space_group": "I4/mmm", "property": "orbital make-up of the electronic states", "method": {"name": "r²SCAN, with Löwdin's projections of the states", "program": "our DFT code", "known_error": "In our tests on 61 crystals, our DFT code and VASP agreed within 0.05 eV on a centre and 1 point on a share nine times in ten, but another choice of orbitals often changes a share by 10 to 60% of itself, and typically moves a centre by 0.1 eV, or by 0.3 for an early metal's d and 0.7 for a metal's p."}, "notes": ["Our DFT code projects the states on free atoms' orbitals, made orthogonal by Löwdin's method, and our own script averages over energy, so counts and shares are approximate.", "A shell's centre is the mean energy of the middle 80% of its filled states, over all its element's atoms, and its marks are the means around their 10% and 90% points. Its count includes its share of the bonds, so a formally empty shell has one too.", "Energies are from the Fermi level, and states are counted down to −12 eV, or −17 for Sc 3d, Ge 4s and Ge 4p. A shell may have gaps between its marks, so its centre is a mean and needn't be a level. Weight in a distant band can pull a mark far out, and the centre too.", "Densities of states are of both spins, and are converged to about 5%, except beside narrow peaks and in dips. Those at the Fermi level are averaged over about 0.1 eV, so beside a steep edge they take in its tail.", "The rest of the states lies in shells that aren't named, such as most elements' outer s, or in no orbital, as between the atoms. Most metals' empty p shells aren't projected on, so their neighbours' counts and shares take in part of that weight.", "The d shell of Sc is wide enough to take in part of the neighbours' states, so its weight in the filled states and at the Fermi level can be too high."], "structure": {"cell": {"a": 4.194, "c": 9.568}, "sites": [["Sc", "2a", 0, 0, 0], ["Ru", "4d", 0, 0.5, 0.25], ["Ge", "4e", 0, 0, 0.3718]], "relaxed_in": "r²SCAN", "starting_structure": "a calculated one from the Open Quantum Materials Database"}, "values": {"filled_shells": {"Sc 3d": {"electrons_per_atom": 1.6, "centre_eV": -1.96, "lower_mark_eV": -5.7, "upper_mark_eV": -0.2}, "Ru 4d": {"electrons_per_atom": 7.5, "centre_eV": -2.28, "lower_mark_eV": -4.9, "upper_mark_eV": -0.6}, "Ge 4s": {"electrons_per_atom": 1.3, "centre_eV": -9.41, "lower_mark_eV": -10.9, "upper_mark_eV": -5.2}, "Ge 4p": {"electrons_per_atom": 2.9, "centre_eV": -3.68, "lower_mark_eV": -6.3, "upper_mark_eV": -1.4}}, "states_at_the_fermi_level_per_eV_per_atom": 0.51, "mean_states_per_eV_per_atom_in_ranges_from_the_fermi_level": {"−1.5 to 0 eV": 0.93, "−0.3 to 0 eV": 0.61, "0 to 0.3 eV": 0.42, "0 to 1.5 eV": 0.45}, "shares_at_the_fermi_level_percent": {"Ru 4d": 49, "Sc 3d": 29, "Ge 4p": 12, "Ge 4s": 3, "the rest": 7}, "states_at_the_fermi_level_per_eV_per_atom_of_its_element": {"Sc 3d": 0.75, "Ru 4d": 0.63, "Ge 4s": 0.033, "Ge 4p": 0.16}}, "ground_state": {"method": "r²SCAN", "program": "our DFT code", "energy_above_hull_meV_per_atom": 75, "magnetic_order": "none"}, "notes_on_the_results": {"notes": ["Within 1.5 eV of the Fermi level the density of states, per eV and atom and averaged over about 0.1 eV, is highest (1.25) at −1.25 eV. It stays above half of that from −2.38 to −0.53 eV, which reaches beyond those 1.5 eV. Within 1.5 eV of the Fermi level it is lowest (0.34) at +0.60 eV."]}, "run_times": {"this_property": ["Our DFT code, r²SCAN single point with density of states (5 atoms, 9×9×9 k-mesh, 17×17×17 k-mesh for the density of states): 51 s on 4 vCPUs (Intel Xeon)."]}}